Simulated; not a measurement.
{"formula": "La2Rh3In", "space_group": "R-3m", "property": "electric field gradients and quadrupole couplings", "method": {"name": "r²SCAN", "program": "dft", "known_error": "In our tests on 74 crystals, 83 quadrupole couplings of various elements lay typically 10% from the measured ones, and within 25% four times in five, though small ones can be far off."}, "notes": ["The gradients are for atoms at rest. Vzz is the tensor's principal value of largest size. A coupling is the size of eQVzz/h, for the isotope's tabulated quadrupole moment Q (Stone, IAEA, INDC(NDS)-0833, 2021).", "Spin–orbit coupling is left out, which can move the gradients at and beside In. In our tests it moved some heavy elements' by next to nothing, and Bi's in Bi₂Se₃ by over half."], "caution": "Some of these results are doubtful; see the notes after them.", "structure": {"cell": {"a": 5.875, "c": 12.347}, "sites": [["La", "6c", 0, 0, 0.3646], ["Rh", "9d", 0.5, 0, 0.5], ["In", "3a", 0, 0, 0]], "relaxed_in": "r²SCAN", "starting_structure": "a guess, made by putting other elements into a known structure and scaling its cell"}, "values": {"sites": {"La": {"Vzz_1e21_V_per_m2": 6.3, "asymmetry": 0.0, "isotope": "139La", "quadrupole_coupling_size_MHz": 31.4, "highest_NQR_line_MHz": 6.73}, "Rh": {"Vzz_1e21_V_per_m2": 12.4, "asymmetry": 0.57}, "In": {"Vzz_1e21_V_per_m2": -14.0, "asymmetry": 0.0, "Vzz_axis": "along c", "isotope": "115In", "quadrupole_coupling_size_MHz": 262, "highest_NQR_line_MHz": 43.7}}}, "ground_state": {"method": "r²SCAN", "program": "dft", "energy_above_hull_meV_per_atom": 36, "magnetic_order": "none"}, "notes_on_the_results": {"notes": ["By Löwdin's projections, In's p orbital along the axis of Vzz holds 0.89 electrons, and the two across it 0.73 each on average. These counts move charge from anions to cations, so they compare only between sites with like neighbours, and to about 0.03 electron. In our tests an imbalance of under 0.2 electron followed the gradient poorly.", "At La and Rh, a coarser mesh of k-points may change the gradient by up to a quarter, or by 0.04 × 10²¹ V/m² where it is small."]}, "run_times": {"this_property": ["r²SCAN single point with electric field gradients (6 atoms, 3,872 k-points): 13 s on 16 vCPUs (AMD EPYC).", "r²SCAN single point with electric field gradients (6 atoms, 12×12×12 k-mesh): 25 s on 4 vCPUs (AMD EPYC).", "r²SCAN single point (6 atoms, 784 k-points): 17 s on 4 vCPUs (AMD EPYC).", "Together these used 6.3 vCPU-minutes."]}}